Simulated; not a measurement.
{"formula": "BaAgAlF6", "space_group": "P312", "property": "band gap", "method": {"name": "HSE06, without phonons or spin–orbit coupling, but for the values that name the coupling", "program": "dft", "known_error": "In our tests on ten ionic halides to which it gave 4 to 6 eV, HSE06 was 1.1 to 2.6 eV narrower than the measured band gap."}, "notes": ["The change that spin–orbit coupling makes to the gap is from HSE06 made self-consistent with it."], "structure": {"cell": {"a": 5.731, "c": 5.139}, "sites": [["Ag", "1a", 0, 0, 0], ["Ba", "1d", "1/3", "2/3", 0.5], ["Al", "1e", "2/3", "1/3", 0], ["F", "6l", 0.4097, 0.0717, 0.7964]], "relaxed_in": "r²SCAN", "starting_structure": "a calculated one from the Alexandria database"}, "values": {"band_gap_eV": 5.08, "gap_type": "indirect, but nearly direct", "valence_top_at": "A", "conduction_bottom_at": "Γ", "least_direct_gap_eV": 5.1, "least_direct_gap_at": "Γ", "band_gap_with_spin_orbit_eV": 4.97, "least_direct_gap_with_spin_orbit_eV": 4.99}, "ground_state": {"method": "r²SCAN", "program": "dft", "energy_above_hull_meV_per_atom": 62, "band_gap_eV": 3.55, "magnetic_order": "none"}, "run_times": {"this_property": ["HSE06 single point (9 atoms, 4×4×4 k-mesh): 13 s on 16 vCPUs (AMD EPYC).", "r²SCAN+SOC single point with band energies (9 atoms, 4×4×4 k-mesh, with a search for the band edges over many further k-points): 9 s on 16 vCPUs (AMD EPYC).", "HSE06+SOC single point (9 atoms, 4×4×4 k-mesh): 58 s on 16 vCPUs (AMD EPYC).", "Together these used 21 vCPU-minutes."]}}